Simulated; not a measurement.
{"material": "amorphous La₅₃Ti₃₃Si₁₄ oxide", "nominal_atomic_percent": {"La": 19.38, "O": 63.44, "Si": 5.12, "Ti": 12.07}, "how_its_cells_were_made": "The learned potential PET-MAD-S 1.6 cooled 6 melts of about 99 atoms (starting temperature 3500 to 4000 K) at 77 to 89 K/ps, with its pressure corrected to DFT's, to 45% of their starting temperature, and then to 300 K in a few ps. VASP, in r²SCAN+rVV10 without spin, then relaxed each glass's atoms and volume at 0 K. Springs kept the hot anions from pairing. So fast a quench leaves more disorder than a real glass has, and the composition may really crystallise or unmix.", "cell": "Number 6 of 6. One cell's values scatter about the glass's.", "atoms_in_the_cell": {"La": 20, "O": 64, "Si": 5, "Ti": 12}, "structure": {"method": "A learned potential's quench, last relaxed in r²SCAN+rVV10 by our DFT code.", "cubic_cell_side_angstrom": 11.373, "positions_angstrom": {"La": [[1.17, 10.91, 10.14], [1.72, 7.47, 3.56], [7.69, 9.78, 3.87], [6.02, 3.54, 2.31], [1.49, 1.08, 6.32], [10.03, 3.57, 11.34], [1.8, 8.8, 7.39], [2.67, 2.43, 1.36], [1.14, 6.81, 10.65], [0.36, 10.92, 2.31], [4.08, 6.06, 7.22], [4.81, 11.1, 8.04], [6.92, 3.3, 8.35], [9.03, 9.28, 10.73], [9.35, 10.86, 7.52], [6.92, 8.12, 7.71], [8.91, 5.68, 4.66], [4.1, 10.22, 1.56], [0.67, 5.02, 6.9], [7.35, 6.18, 11.16]], "O": [[8.66, 7.56, 1.08], [8.12, 0.03, 5.56], [0.46, 4.76, 9.52], [2.27, 8.75, 10.0], [10.16, 1.92, 1.74], [1.04, 1.63, 3.43], [10.81, 9.8, 9.21], [8.42, 3.13, 4.81], [10.47, 6.81, 3.05], [6.5, 5.04, 4.15], [4.27, 4.05, 5.82], [6.26, 2.09, 6.42], [3.19, 8.9, 5.47], [10.73, 3.77, 3.93], [8.32, 1.11, 3.15], [5.93, 6.13, 1.76], [8.45, 4.0, 2.08], [8.93, 8.83, 6.05], [1.76, 4.22, 2.94], [8.63, 1.66, 8.43], [7.64, 1.61, 0.15], [7.55, 7.42, 3.87], [10.65, 1.5, 6.84], [2.43, 5.88, 5.43], [2.4, 11.1, 8.13], [4.27, 8.09, 0.73], [10.49, 5.79, 0.53], [4.11, 4.36, 1.02], [6.03, 7.56, 9.94], [1.96, 6.57, 8.09], [4.96, 4.56, 8.74], [4.34, 8.49, 8.17], [5.75, 9.79, 6.1], [7.43, 5.64, 7.36], [3.65, 6.07, 10.59], [2.13, 6.55, 1.38], [11.01, 2.06, 9.41], [6.06, 3.51, 10.95], [10.18, 9.73, 3.65], [3.1, 3.02, 10.24], [1.61, 3.37, 5.27], [10.0, 6.16, 6.71], [2.15, 9.57, 2.75], [0.85, 2.83, 0.1], [0.08, 10.29, 6.23], [0.45, 7.73, 5.53], [5.29, 7.29, 5.48], [7.65, 9.92, 8.8], [7.68, 10.42, 1.48], [3.9, 6.03, 3.27], [1.64, 2.91, 7.86], [5.21, 9.05, 3.59], [5.78, 1.37, 9.52], [3.99, 2.98, 3.56], [2.19, 0.14, 0.83], [4.6, 10.16, 10.38], [8.82, 7.19, 9.25], [9.88, 3.89, 7.7], [11.13, 8.3, 0.8], [3.82, 1.0, 6.01], [5.96, 1.57, 3.97], [5.06, 1.43, 0.88], [8.44, 4.57, 9.77], [10.09, 11.1, 0.44]], "Si": [[0.86, 3.2, 3.84], [10.2, 7.11, 1.47], [6.07, 1.82, 11.04], [4.77, 8.85, 5.18], [10.06, 2.34, 8.08]], "Ti": [[4.3, 8.44, 10.1], [3.88, 6.29, 1.22], [9.31, 2.79, 3.1], [4.3, 4.32, 10.42], [10.57, 9.01, 5.28], [9.01, 5.68, 8.22], [4.74, 2.3, 5.26], [1.26, 3.18, 9.61], [7.47, 1.59, 5.03], [5.94, 6.62, 3.62], [8.64, 0.54, 1.3], [3.16, 4.59, 4.34]]}}, "density": {"method": "The volume that VASP's r²SCAN+rVV10 gave after the learned potential's quench.", "known_error": "It was 4% from the measured density (root mean square) in 45 oxide glasses and dense films.", "g_per_cm3": 5.1}, "thermal_conductivity": {"method": "Calculated by the harmonic theory of Allen and Feldman, in r²SCAN+rVV10 without spin, by our plane-wave PAW DFT code. That relaxed the cell's atoms again at its volume, to 0.003 eV/Å, and found its force constants by perturbation theory, at 500 eV and Γ. They were interpolated to 4×4×4 wavevectors, with the long-ranged forces of the Born charges. A mode's diffusivity sums its couplings to the others by the heat flux, and we gave that sum's delta function a Gaussian's standard deviation of 1 meV, which is four spacings of the lower half of the modes. The modes have Bose–Einstein statistics, and the structure is frozen at every temperature. Anharmonicity, the long free paths of sound waves, any electrons' heat and a film's interfaces are left out.", "known_error": "It usually reads low, and it failed its check on films. For about 55 bulk oxide glasses at room temperature, it gave a median 0.8 of the measured value, and 0.65 to 1.1 for eight in ten. About a quarter of those were measured as diffusivities, which we multiplied by our own heat capacities. For 19 oxide and nitride films the median was 0.8 too, but that range was 0.5 to 1.6, and it predicted the changes between one laboratory's films no better than assuming none. In–Zn and In–Ga–Zn oxides read 0.45 to 0.75, and no oxide of Hf or Zr could be checked. Other temperatures are nearly unchecked, and the cold values can be much lower still, as Si₃N₄'s was at 100 K.", "cautions": ["Some of these results are doubtful; see the notes after them."], "at_300_k_w_per_m_k": 0.706, "along_x_y_and_z_at_300_k_w_per_m_k": [0.772, 0.665, 0.68], "by_temperature_w_per_m_k": {"100 K": 0.391, "150 K": 0.515, "200 K": 0.602, "250 K": 0.663, "300 K": 0.706, "400 K": 0.759, "500 K": 0.788, "600 K": 0.806}, "notes_on_the_results": {"cautions": ["In this cell, some interpolated modes away from Γ are imaginary, and are left out.", "In this cell, halving or doubling the Gaussian changes the value at 100 K by 11%."]}}, "dielectric_response": {"method": "Perturbation theory in r²SCAN+rVV10 by our DFT code, on a shifted 2×2×2 mesh, with the ions' part from the harmonic modes at Γ. One soft mode can dominate that part in a cell.", "known_error": "These weren't themselves checked against measurements. In 356 oxide cells both constants were a median 2% above those of a method in VASP, whose static constant erred by about 25% against measured oxides. That one was 1.6 to 1.8 times too high for five of nine films with much La or Zr, and only 0.4 to 0.6 of the four highest measured constants, those of Nb₂O₅, SrTa₂O₆, LaLuO₃ and a bismuth borate.", "electronic_dielectric_constant": 4.06, "static_dielectric_constant": 20.7, "mean_born_charges_e": {"La": 4.18, "O": -2.35, "Si": 3.23, "Ti": 4.21}}, "run_times": ["r²SCAN+rVV10 relaxation, perturbation theory with a field and Allen–Feldman sums in our DFT code (101 atoms): 720 s on 16 vCPUs (AMD EPYC)."]}